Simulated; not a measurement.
{"formula": "La5Y4Mg", "space_group": "P4/mmm", "property": "Bader charges", "method": {"name": "r²SCAN, with Bader's analysis of the density", "program": "our DFT code", "known_error": "In our tests on over 100 crystals, our DFT code's and VASP's mean charges of an element differed by 0.01 e in the median, and by about 0.3 e at most, in perchlorates, where our DFT code's match a calculation with all the electrons."}, "notes": ["Sites are numbered by element in the order of the structure's list, and are given only where an element's atoms differ by 0.05 e or more.", "A Bader charge is not an oxidation state: in a salt it's usually smaller, and in an alloy it also counts how the atoms share the space.", "Our own script averages the atoms' charges, and gives any maximum of the density on a bond between two like atoms of a non-metal or metalloid to those atoms.", "The remaining notes are on the crystal's structure and ground state.", "r²SCAN can give a metal moments that are too large, or that the real one lacks, and can choose the wrong order."], "caution": "Some of these results are doubtful; see the notes after them.", "values": {"mean_charges_e": null}, "structure": {"cell": {"a": 3.813, "c": 24.135}, "sites": [["La", "1a", 0, 0, 0], ["La", "2g", 0, 0, 0.2047], ["La", "2g", 0, 0, 0.4105], ["Y", "2h", 0.5, 0.5, 0.1023], ["Y", "2h", 0.5, 0.5, 0.3065], ["Mg", "1d", 0.5, 0.5, 0.5]], "relaxed_in": "r²SCAN", "starting_structure": "a calculated one from the Alexandria database"}, "ground_state": {"method": "r²SCAN", "program": "our DFT code", "energy_above_hull_meV_per_atom": 27, "magnetic_order": "antiferromagnetic"}, "notes_on_the_results": {"notes": ["A run for this analysis departs from the ground state's: the energy differs by over 25 meV per atom and a moment differs by 0.26 μB. So one of the two isn't converged, or they are in different states. For that reason its figures, which follow, don't count as the crystal's values.", "Bader charges, in e, as each element's mean: La +0.16, Y −0.07 and Mg −0.53.", "Where an element's atoms differ, their charges by site are: La1 +0.06, La2 +0.04 and La3 +0.33.", "The atoms' regions have mean volumes, in Å³, of: La 36.2, Y 35.2 and Mg 29.4."]}, "run_times": {"this_property": ["Our DFT code, r²SCAN single point with Bader charges, 2 runs (10 atoms, 400 k-points, spin-polarised): 5.9 to 6.4 min each on 16 vCPUs (AMD EPYC)."]}}